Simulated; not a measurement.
{"formula": "SrHgRe2O8", "space_group": "C2/m", "property": "orbital make-up of the electronic states", "method": {"name": "r²SCAN+rVV10, with Löwdin's projections of the states", "program": "our DFT code", "known_error": "In our tests on 61 crystals, our DFT code and VASP agreed within 0.05 eV on a centre and 1 point on a share nine times in ten, but another choice of orbitals often changes a share by 10 to 60% of itself, and typically moves a centre by 0.1 eV, or by 0.3 for an early metal's d and 0.7 for a metal's p."}, "notes": ["Our DFT code projects the states on free atoms' orbitals, made orthogonal by Löwdin's method, and our own script averages over energy, so counts and shares are approximate.", "A shell's centre is the mean energy of the middle 80% of its filled states, over all its element's atoms, and its marks are the means around their 10% and 90% points. Its count includes its share of the bonds, so a formally empty shell has one too.", "What a shell has below the lowest energy that is counted, as in the 2s bands of N, O and F, is left out, so its count can be short.", "Energies are from the valence-band top, and states are counted down to −12 eV, or −17 for Hg 5d. A shell may have gaps between its marks, so its centre is a mean and needn't be a level. Weight in a distant band can pull a mark far out, and the centre too.", "The shares of the highest filled and the lowest empty state are means over any states that are degenerate with them. Those within 0.3 eV can differ, since a flatter band nearby can outweigh that state.", "The empty d shell of Sr is projected on for the shares, and not for the counts.", "The d shell of Sr is wide enough to take in part of the neighbours' states, so its weight in the filled states can be too high.", "These states are calculated without spin–orbit coupling, which would split Hg 5d and Re 5d.", "The remaining notes are on the crystal's structure and ground state.", "The gap in r²SCAN+rVV10 is typically 20 to 30% too narrow, by our tests."], "caution": "Some of these results are doubtful; see the notes after them.", "values": {"filled_shells": {"Hg 5d": {"electrons_per_atom": 10.0, "centre_eV": -3.85, "lower_mark_eV": -4.0, "upper_mark_eV": -3.6}, "Re 5d": {"electrons_per_atom": 3.8, "centre_eV": -5.63, "lower_mark_eV": -6.0, "upper_mark_eV": -5.4}, "O 2p": {"electrons_per_atom": 4.7, "centre_eV": -3.47, "lower_mark_eV": -5.8, "upper_mark_eV": -2.0}}, "shares_within_0.3_eV_of_the_valence_band_top_percent": {"O 2p": 11, "Sr 4d": 3, "Re 5d": 3, "the rest": 83}, "shares_within_0.3_eV_of_the_conduction_band_bottom_percent": {"Re 5d": 48, "O 2p": 40, "Sr 4d": 8, "the rest": 4}, "shares_of_the_highest_filled_state_percent": {"O 2p": 14, "Re 5d": 1, "the rest": 85}, "shares_of_the_lowest_empty_state_percent": {"Re 5d": 47, "O 2p": 35, "Sr 4d": 14, "the rest": 4}}, "structure": {"cell": {"a": 11.269, "b": 6.518, "c": 7.187, "beta": 89.65}, "sites": [["Sr", "2a", 0, 0, 0], ["Hg", "2c", 0, 0, 0.5], ["Re", "4i", 0.3344, 0, 0.7417], ["O", "4i", 0.1889, 0, 0.8214], ["O", "4i", 0.336, 0, 0.504], ["O", "8j", 0.0938, 0.283, 0.1769]], "relaxed_in": "r²SCAN+rVV10", "starting_structure": "a calculated one from the Alexandria database"}, "ground_state": {"method": "r²SCAN+rVV10", "program": "our DFT code", "energy_above_hull_meV_per_atom": 93, "magnetic_order": "none"}, "notes_on_the_results": {"notes": ["The rest of the states lies in shells that aren't named, such as most elements' outer s, or in no orbital, as between the atoms. At the valence-band top it is so large that the named shells are a poor description. Most metals' empty p shells aren't projected on, so their neighbours' counts and shares take in part of that weight.", "The remaining notes are on the crystal's structure and ground state.", "The crystal's structure is within 0.1 Å of space group P-3m1.", "The crystal's strongest bonds, judged by their lengths, formed layers before its relaxation, and now form a three-dimensional network."]}, "run_times": {"this_property": ["Our DFT code, r²SCAN+rVV10 single point with density of states, 2 runs (12 atoms, 100 k-points, 800-point k-mesh for the density of states): 33 to 35 s each on 16 vCPUs (Intel Xeon).", "Of these, the runs added for the analysis of the shells (methods run: r²SCAN+rVV10) used 8.8 vCPU-minutes.", "Of these, the runs added for the analysis of the band edges (methods run: r²SCAN+rVV10) used 9.3 vCPU-minutes.", "A calculation may also rest on runs that weren't added for it."]}}